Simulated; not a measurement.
{"material": "amorphous SiO₂/largely crystalline HfO₂ with an oxide layer of 75% Ga and 25% Eu", "family": "dipole layers between amorphous silica and largely crystalline hafnia", "design": {"dopant": "Eu", "codopant": "Ga", "share": 75}, "added_cations_1e14_per_cm2": {"Eu": 1.81, "Ga": 5.44}, "method": "Learned potentials made this structure. NEP89 quenched the two films, and PET-MAD relaxed them, and then, with every mass set to 25 u, melted the middle of the stack at 5000 K, held it at 3200 K for 4.5 ps, cooled it to 1400 K in 9 ps and then to 100 K, and relaxed it. r²SCAN in VASP at 420 eV (PAW, Γ point, dipole correction) then relaxed it for up to 12 steps, towards 0.12 eV/Å. Atoms tagged 0 stayed where the potentials put them, and those tagged 2 moved as one body. A threshold shift is the vacuum step of a blank, which is the same stack with a layer of HfO₂, less this stack's. The learned potential is poor for open 4f shells, so it melted Y in place of Eu, and only the DFT relaxation tells the two apart. There Eu is trivalent, with its 4f electrons held in the core, so their levels are left out of the gap. Our DFT code has no PAW file of Eu, Gd or Yb with 4f in the core, so VASP calculated these cells. The undoped ones are our DFT code's.", "check_against_measurements": "This method missed its check: for six elements, differences between mean shifts were 0.32 V off, where 0.25 was allowed and predicting no change gives 0.44. That supports a large change's direction, and not its size. The other quantities are unchecked. No measured shift was compared for Eu. No measured shift was compared for Ga.", "limits": "There is no silicon channel, gate metal or fixed charge, and the layer was put at the interface by hand. The potentials have no explicit long-range electrostatics. PET-MAD's energies favour large dipoles more than r²SCAN's do, so it probably exaggerates differences between layers. The slab's free faces can set its gap. The melt's height is fixed by an assumed volume for each oxide, which the added thickness mostly repeats.", "note": "This is one small glass. Its step scatters from glass to glass by 0.6 to 1.2 V, depending on the layer, so only the mean of many is a prediction. A state's shares are of its weight inside VASP's PAW spheres, and another division would give other shares.", "zero_of_the_shifts": "The blank only adds HfO₂ to HfO₂, which should shift nothing, yet its vacuum step lies 0.26 ± 0.05 V from that of the stack with no layer, for an unknown cause. So the zero of these shifts is unsure by about that much, and those from the blank were mostly more negative than the measured ones. This layer's mean shift is negative from the blank and positive from the stack with no layer, so the calculation doesn't show which way it moves a threshold.", "threshold_shift_of_all_cells_V": {"mean": -0.096, "standard_error": 0.076, "cells": 128, "mean_from_the_stack_with_no_layer": 0.169}, "r2SCAN": {"vacuum_step_hafnia_less_silica_eV": -2.512, "slab_gap_eV": 3.269, "highest_filled_state_shares": {"O": 0.95, "Si": 0.0, "Hf": 0.01, "Eu": 0.03, "Ga": 0.01}, "lowest_empty_state_shares": {"O": 0.15, "Si": 0.0, "Hf": 0.85, "Eu": 0.0, "Ga": 0.0}, "threshold_shift_V": 0.832, "largest_force_left_eV_per_angstrom": 0.145, "dopants": {"Eu": {"effective_coordination_number": 4.64, "oxygen_bond_angstrom": 2.278, "share_of_its_oxygens_on_Si": 0.5, "share_of_its_oxygens_on_Hf": 0.6}, "Ga": {"effective_coordination_number": 4.12, "oxygen_bond_angstrom": 1.877, "share_of_its_oxygens_on_Si": 0.61, "share_of_its_oxygens_on_Hf": 0.57}}, "Si_O_Si_bridges": 39, "oxygens_on_one_Si": 18, "O_O_bonds": 0}, "structure_from_the_learned_potentials": {"cell_angstrom": [10.5, 10.5, 29.0], "elements": "O O Si O O Si O Si Si O O O Si O O O O O O O O O O Si O O O O O Si Si O Si Si O O O O Si O O O O Si Si O Si Si Si O O Si Si O Si O O O Si O O O Si O Si O O Si O O O Si O O Hf O O O Hf O Hf O O O O O O Hf O O Hf O O O O O Hf O Hf O Hf O Hf O Hf Hf O Hf Hf Hf O Hf O O Hf O O Hf O Hf O Hf O O O O O O O O Hf Hf O Hf O O O O Hf O Hf O O O O O Eu O O O O O O Ga Ga Ga O Ga Eu Ga O O O Ga", "tags": "10111001000001111011110001100110010111100010001010000010110100100001101012122121121112211211112112221122221222212121212211221221111211122221121211111111111111111111", "positions_angstrom": [[6.28, 6.713, 10.916], [4.267, 9.809, 8.951], [3.638, 0.827, 11.779], [6.759, 0.186, 13.705], [2.386, 0.269, 12.672], [1.011, 0.326, 6.904], [6.202, 9.382, 7.031], [8.23, 7.478, 14.358], [4.406, 6.244, 7.373], [1.91, 1.123, 5.802], [3.037, 5.492, 7.763], [6.726, 3.792, 5.343], [10.164, 8.204, 6.791], [1.096, 6.442, 10.198], [7.526, 1.861, 11.752], [9.76, 0.992, 16.268], [8.739, 4.143, 11.574], [7.624, 4.59, 7.761], [2.168, 9.141, 10.593], [4.39, 7.317, 12.722], [4.777, 10.154, 11.766], [3.007, 1.079, 10.285], [8.337, 10.475, 8.021], [10.288, 6.881, 9.333], [7.386, 8.302, 9.07], [1.958, 4.054, 9.517], [7.44, 8.836, 11.678], [5.408, 3.419, 7.625], [9.9, 5.67, 8.327], [4.603, 6.238, 16.473], [4.934, 6.174, 11.665], [10.489, 1.35, 7.609], [3.357, 1.663, 6.329], [2.12, 5.236, 10.617], [8.288, 2.269, 6.69], [1.731, 4.516, 12.008], [3.645, 5.819, 10.725], [2.299, 5.445, 14.388], [7.549, 7.685, 10.548], [9.252, 4.658, 5.839], [2.946, 2.609, 7.61], [0.332, 9.541, 6.178], [1.76, 8.206, 13.173], [2.288, 4.052, 7.938], [7.985, 3.82, 6.371], [8.599, 2.178, 9.325], [7.935, 3.001, 10.648], [4.647, 9.438, 7.41], [2.779, 10.181, 9.496], [0.233, 6.815, 6.156], [1.908, 10.267, 8.128], [6.268, 4.406, 8.614], [8.918, 1.454, 7.928], [4.84, 5.424, 6.007], [1.425, 4.341, 13.586], [10.433, 8.205, 8.405], [0.044, 9.863, 12.001], [6.62, 3.766, 10.044], [7.622, 9.087, 7.685], [9.044, 7.022, 10.399], [4.16, 0.255, 6.557], [5.475, 5.844, 8.581], [8.915, 4.924, 13.041], [4.175, 7.852, 7.163], [10.364, 5.351, 6.794], [8.543, 8.26, 6.632], [1.026, 4.237, 6.937], [1.578, 9.44, 12.132], [3.861, 7.368, 15.612], [4.233, 2.712, 5.413], [9.009, 8.969, 14.478], [5.255, 3.833, 6.028], [8.809, 6.565, 13.109], [6.799, 0.797, 23.597], [9.973, 1.849, 18.316], [6.802, 4.296, 23.607], [1.547, 0.795, 23.597], [7.218, 9.31, 16.669], [2.843, 9.537, 23.228], [7.161, 8.78, 19.107], [4.146, 5.936, 19.461], [9.569, 2.545, 21.838], [6.655, 7.656, 14.16], [3.52, 5.572, 17.529], [9.674, 9.228, 17.822], [9.24, 7.797, 23.649], [6.847, 6.043, 21.645], [6.917, 2.788, 19.396], [2.693, 4.529, 19.701], [6.844, 9.547, 21.64], [0.51, 7.592, 18.156], [10.182, 0.66, 19.956], [2.78, 0.534, 19.848], [4.771, 7.76, 20.129], [6.848, 2.553, 21.643], [1.266, 2.61, 18.969], [1.894, 4.18, 17.795], [1.595, 6.041, 21.645], [2.846, 2.541, 23.231], [6.799, 7.798, 23.598], [6.117, 10.316, 18.159], [8.844, 3.394, 18.836], [8.095, 9.543, 23.223], [4.315, 9.539, 21.838], [0.181, 0.795, 22.123], [8.096, 2.543, 23.227], [5.276, 0.814, 16.648], [8.096, 6.044, 23.23], [2.844, 6.039, 23.232], [0.181, 7.794, 22.124], [3.989, 7.791, 23.655], [5.513, 9.111, 13.304], [3.994, 4.289, 23.657], [7.863, 0.927, 18.757], [5.43, 7.791, 22.127], [2.333, 7.442, 19.263], [4.318, 6.041, 21.844], [8.941, 9.519, 19.71], [1.547, 7.791, 23.6], [0.184, 4.294, 22.128], [5.71, 6.722, 17.59], [3.233, 9.091, 19.872], [9.24, 0.791, 23.648], [9.567, 9.545, 21.832], [5.409, 4.267, 19.958], [3.988, 0.786, 23.65], [1.598, 2.551, 21.644], [4.152, 9.629, 14.579], [3.567, 2.88, 17.759], [2.196, 0.822, 16.194], [3.2, 9.668, 16.289], [5.435, 4.293, 22.131], [5.798, 2.748, 14.508], [3.216, 2.38, 19.78], [0.304, 3.231, 16.759], [4.32, 2.544, 21.844], [1.594, 9.542, 21.641], [9.243, 4.292, 23.651], [5.429, 0.791, 22.125], [4.21, 9.449, 18.119], [5.084, 2.716, 16.391], [1.551, 4.294, 23.605], [1.627, 8.57, 16.846], [9.568, 6.044, 21.841], [6.551, 3.295, 17.522], [5.344, 4.876, 12.506], [9.083, 4.95, 16.916], [4.401, 2.131, 12.309], [10.332, 8.091, 20.032], [8.816, 6.587, 18.258], [0.621, 5.69, 17.513], [5.147, 4.95, 15.644], [5.417, 1.296, 19.703], [7.429, 7.576, 17.556], [0.896, 1.867, 15.538], [8.956, 9.803, 16.156], [1.652, 2.867, 14.231], [2.949, 7.097, 13.946], [8.614, 10.356, 12.498], [6.056, 4.548, 14.079], [7.863, 4.42, 14.183], [8.423, 6.762, 15.812], [10.319, 4.579, 13.756], [6.017, 1.699, 12.979]]}, "structure_after_r2SCAN": {"cell_angstrom": [10.5, 10.5, 29.0], "elements": "O O Si O O Si O Si Si O O O Si O O O O O O O O O O Si O O O O O Si Si O Si Si O O O O Si O O O O Si Si O Si Si Si O O Si Si O Si O O O Si O O O Si O Si O O Si O O O Si O O Hf O O O Hf O Hf O O O O O O Hf O O Hf O O O O O Hf O Hf O Hf O Hf O Hf Hf O Hf Hf Hf O Hf O O Hf O O Hf O Hf O Hf O O O O O O O O Hf Hf O Hf O O O O Hf O Hf O O O O O Eu O O O O O O Ga Ga Ga O Ga Eu Ga O O O Ga", "tags": "10111001000001111011110001100110010111100010001010000010110100100001101012122121121112211211112112221122221222212121212211221221111211122221121211111111111111111111", "positions_angstrom": [[6.319, 6.676, 10.878], [4.267, 9.809, 8.951], [3.542, 0.856, 11.787], [6.8, 0.099, 13.626], [2.352, 0.148, 12.654], [1.011, 0.326, 6.904], [6.202, 9.382, 7.031], [8.299, 7.448, 14.207], [4.406, 6.244, 7.373], [1.91, 1.123, 5.802], [3.037, 5.492, 7.763], [6.726, 3.792, 5.343], [10.164, 8.204, 6.791], [1.123, 6.472, 10.156], [7.466, 1.854, 11.686], [9.989, 0.91, 16.055], [8.835, 4.06, 11.569], [7.624, 4.59, 7.761], [2.288, 9.044, 10.564], [4.426, 7.307, 12.607], [4.847, 10.337, 11.739], [2.911, 1.056, 10.289], [8.337, 10.475, 8.021], [10.288, 6.881, 9.333], [7.386, 8.302, 9.07], [1.947, 4.049, 9.513], [7.43, 8.828, 11.639], [5.408, 3.419, 7.625], [9.9, 5.67, 8.327], [4.821, 6.135, 16.325], [4.961, 6.13, 11.594], [10.489, 1.35, 7.609], [3.357, 1.663, 6.329], [2.13, 5.26, 10.572], [8.288, 2.269, 6.69], [1.693, 4.608, 11.974], [3.672, 5.778, 10.663], [2.42, 5.358, 14.383], [7.565, 7.66, 10.52], [9.252, 4.658, 5.839], [2.946, 2.609, 7.61], [0.332, 9.541, 6.178], [1.79, 8.066, 13.108], [2.288, 4.052, 7.938], [7.985, 3.82, 6.371], [8.599, 2.178, 9.325], [7.942, 2.994, 10.626], [4.647, 9.438, 7.41], [2.778, 10.155, 9.484], [0.233, 6.815, 6.156], [1.908, 10.267, 8.128], [6.268, 4.406, 8.614], [8.918, 1.454, 7.928], [4.84, 5.424, 6.007], [1.505, 4.32, 13.54], [10.433, 8.205, 8.405], [0.08, 9.674, 11.814], [6.648, 3.8, 10.048], [7.622, 9.087, 7.685], [9.05, 7.0, 10.392], [4.16, 0.255, 6.557], [5.475, 5.844, 8.581], [9.015, 4.861, 13.014], [4.175, 7.852, 7.163], [10.364, 5.351, 6.794], [8.543, 8.26, 6.632], [1.026, 4.237, 6.937], [1.609, 9.291, 12.062], [4.099, 7.284, 15.484], [4.233, 2.712, 5.413], [9.125, 8.906, 14.287], [5.255, 3.833, 6.028], [8.856, 6.487, 12.992], [7.12, 0.718, 23.343], [10.234, 1.76, 18.104], [7.124, 4.218, 23.353], [1.869, 0.716, 23.344], [7.429, 9.243, 16.487], [3.165, 9.458, 22.975], [7.432, 8.673, 18.909], [4.473, 5.839, 19.255], [9.89, 2.466, 21.584], [6.724, 7.624, 14.036], [3.731, 5.501, 17.378], [9.92, 9.138, 17.606], [9.562, 7.718, 23.396], [7.168, 5.964, 21.392], [7.195, 2.655, 19.165], [2.992, 4.453, 19.516], [7.165, 9.468, 21.386], [0.769, 7.51, 17.937], [10.467, 0.576, 19.735], [3.062, 0.446, 19.572], [5.038, 7.666, 19.921], [7.17, 2.474, 21.39], [1.462, 2.608, 18.83], [2.136, 4.143, 17.631], [1.917, 5.962, 21.392], [3.167, 2.462, 22.977], [7.121, 7.719, 23.345], [6.372, 10.203, 17.972], [9.08, 3.277, 18.605], [8.417, 9.464, 22.97], [4.637, 9.46, 21.584], [0.503, 0.716, 21.87], [8.418, 2.464, 22.974], [5.394, 0.652, 16.494], [8.418, 5.965, 22.977], [3.166, 5.96, 22.979], [0.502, 7.715, 21.871], [4.31, 7.712, 23.402], [5.614, 9.048, 13.127], [4.315, 4.21, 23.404], [8.167, 0.8, 18.527], [5.751, 7.712, 21.874], [2.571, 7.385, 19.059], [4.64, 5.962, 21.591], [9.21, 9.442, 19.486], [1.869, 7.712, 23.347], [0.506, 4.215, 21.874], [5.938, 6.589, 17.453], [3.503, 8.991, 19.653], [9.562, 0.712, 23.395], [9.889, 9.466, 21.578], [5.732, 4.193, 19.731], [4.31, 0.707, 23.397], [1.92, 2.472, 21.39], [4.216, 9.521, 14.376], [3.759, 2.807, 17.578], [2.464, 0.801, 16.053], [3.47, 9.649, 16.153], [5.756, 4.214, 21.878], [5.9, 2.611, 14.347], [3.388, 2.309, 19.582], [0.583, 3.127, 16.586], [4.642, 2.465, 21.59], [1.916, 9.463, 21.388], [9.565, 4.213, 23.397], [5.751, 0.712, 21.872], [4.507, 9.299, 17.944], [5.247, 2.554, 16.22], [1.873, 4.215, 23.352], [1.897, 8.547, 16.68], [9.89, 5.965, 21.588], [6.749, 3.075, 17.31], [5.373, 4.842, 12.44], [9.33, 4.831, 16.596], [4.244, 2.178, 12.354], [10.593, 8.004, 19.804], [9.124, 6.491, 18.023], [0.895, 5.632, 17.248], [5.316, 4.812, 15.534], [5.768, 1.129, 19.553], [7.679, 7.463, 17.376], [1.123, 1.756, 15.346], [9.155, 9.736, 15.968], [1.697, 2.775, 13.973], [3.046, 7.049, 13.912], [8.695, 10.402, 12.385], [6.168, 4.405, 13.942], [7.979, 4.341, 14.163], [8.511, 6.732, 15.651], [10.4, 4.595, 13.833], [5.909, 1.529, 12.811]]}, "run_times": ["melt and quench of 2 cells with the learned potential PET-MAD, 64 runs (164 atoms): 3,142 to 5,667 s each on 4 vCPUs (AMD EPYC).", "r²SCAN relaxation in VASP, 128 runs (164 atoms): 1,102 to 7,473 s each on 16 vCPUs (AMD EPYC, Intel Xeon).", "HSE06 single point in VASP, 4 runs (164 atoms): 1,458 to 1,995 s each on 16 vCPUs (AMD EPYC, Intel Xeon)."]}